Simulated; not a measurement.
{"formula": "Cs3NaAg2P2", "space_group": "Pm", "property": "band gap", "method": {"name": "HSE06, without phonons or spin–orbit coupling, but for the values that name the coupling", "program": "dft", "known_error": "In our tests on 80 compounds of Cu or Ag, HSE06 missed the measured gap by 0.35 eV on average, and was usually too narrow."}, "notes": ["HSE06's band edges were sought on its k-mesh, at points where the ground state's bands lie at or near their edges, and where its own levels pointed to a narrower gap. So a place that symmetry doesn't fix is usually taken from those bands, and is only rough.", "Coordinates of k are in the reciprocal axes of the conventional cell."], "structure": {"cell": {"a": 6.539, "b": 5.967, "c": 6.761, "beta": 103.32}, "sites": [["Cs", "1a", 0, 0, 0], ["Cs", "1a", 0.3371, 0, 0.646], ["Cs", "1b", 0.6206, 0.5, 0.9242], ["Na", "1b", 0.3452, 0.5, 0.3338], ["Ag", "2c", 0.7935, 0.2456, 0.4381], ["P", "1a", 0.5398, 0, 0.2143], ["P", "1b", 0.056, 0.5, 0.6267]], "relaxed_in": "r²SCAN+rVV10", "starting_structure": "a calculated one from the Open Quantum Materials Database"}, "values": {"band_gap_eV": 1.5, "gap_type": "indirect", "valence_top_at": "near k = (0, 0.13, 0)", "conduction_bottom_at": "Γ", "least_direct_gap_eV": 1.56, "least_direct_gap_at": "Γ", "band_gap_with_spin_orbit_eV": 1.49}, "ground_state": {"method": "r²SCAN+rVV10", "program": "dft", "energy_above_hull_meV_per_atom": 54, "band_gap_eV": 1.13, "magnetic_order": "none"}, "notes_on_the_results": {"notes": ["At their nearest, the two edges' k-points lie 0.14 Å⁻¹ apart.", "The gap with spin–orbit coupling is HSE06's, less the 0.01 eV that the coupling takes from the gap in r²SCAN on this structure."]}, "run_times": {"this_property": ["HSE06 single point with band energies (8 atoms, 64 k-points, bands at 1 k-point): 25 s on 16 vCPUs (Intel Xeon).", "r²SCAN single point, 2 runs (8 atoms): 11 s (36 k-points) and 29 s (160 k-points) on 4 vCPUs (Intel Xeon).", "r²SCAN single point with band energies, 3 runs (8 atoms, 36 k-points): from 12 s (bands at 9 k-points) to 18 s (bands at 24 k-points) on 4 vCPUs (Intel Xeon), summing to 46 s.", "r²SCAN+SOC single point with band energies (8 atoms, 36 k-points, with a search for the band edges over many further k-points): 25 s on 16 vCPUs (AMD EPYC).", "Together these used 19 vCPU-minutes.", "Of these, the runs added for a study of the band edges with spin–orbit coupling (methods run: r²SCAN, r²SCAN+SOC) used 12 vCPU-minutes.", "A calculation may also rest on runs that weren't added for it."]}}